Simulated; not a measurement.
{"formula": "CH4CsN3", "space_group": "Pnma", "property": "dielectric response", "method": {"name": "r²SCAN perturbation theory for the field, and r²SCAN+rVV10 finite displacements for the vibrations, at 0 K", "program": "dft", "known_error": "In our tests against measurements, in r²SCAN, electronic permittivities of main-group and closed-shell compounds were typically 4% too high (65 crystals), but no tested crystal was molecular or hydrogen-bonded."}, "notes": ["Harmonic stretches of bonds to H lie several per cent above the real ones.", "The indices and the reflectance, at normal incidence, hold well below the gap and above the vibrations, and the polarisability is by Clausius and Mossotti's relation. A single permittivity is a mean over directions, and the single index and the reflectance follow from the mean electronic permittivity. The principal indices are listed lowest first, and the birefringence is their spread.", "Tensors have x along a and y in the plane of a and b, and a Born tensor is that of the atom at its site's listed position, with a row for each direction of the field. An element's sites are numbered in the structure's order.", "The listed frequencies are harmonic, at Γ and transverse, with each degenerate set given once. Stability away from Γ wasn't calculated.", "The remaining notes are on the crystal's structure and ground state.", "The gap in r²SCAN+rVV10 is typically 20 to 30% too narrow, by our tests."], "structure": {"cell": {"a": 7.042, "b": 7.17, "c": 7.748}, "sites": [["Cs", "4c", 0.0167, 0.25, 0.0787], ["C", "4c", 0.1225, 0.25, 0.6307], ["N", "4c", -0.0128, 0.25, 0.5026], ["N", "8d", 0.1805, 0.0813, 0.6834], ["H", "8d", 0.0598, 0.6277, 0.5501], ["H", "8d", 0.2162, 0.5997, 0.2742]], "relaxed_in": "r²SCAN+rVV10", "starting_structure": "a calculated one from the Materials Project"}, "values": {"static_permittivity": null, "electronic_permittivity": 3.02, "ionic_permittivity": null, "refractive_index": 1.74, "principal_refractive_indices": [1.7, 1.701, 1.807], "birefringence": 0.106, "reflectance_below_the_gap": 0.073, "electronic_polarisability_Å3_per_formula_unit": 9.39, "static_permittivity_tensor": null, "electronic_permittivity_tensor": [[2.89, 0, 0], [0, 3.26, 0], [0, 0, 2.89]], "born_charges_e": [{"site": "Cs", "mean": 1.38, "tensor": [[1.39, 0, 0.11], [0, 1.34, 0], [-0.04, 0, 1.43]]}, {"site": "C", "mean": 1.59, "tensor": [[1.18, 0, 1.31], [0, 2.47, 0], [1.19, 0, 1.12]]}, {"site": "N1", "mean": -1.41, "tensor": [[-1.59, 0, -0.5], [0, -1.05, 0], [-0.44, 0, -1.58]]}, {"site": "N2", "mean": -1.5, "tensor": [[-1.15, 0.35, -0.07], [0.33, -2.21, 0.31], [-0.03, 0.36, -1.15]]}, {"site": "H1", "mean": 0.52, "tensor": [[0.41, -0.28, 0.02], [-0.31, 0.7, -0.39], [0.04, -0.34, 0.45]]}, {"site": "H2", "mean": 0.2, "tensor": [[0.25, 0.09, 0.07], [0.01, 0.14, -0.06], [0.1, -0.11, 0.21]]}], "infrared_active_frequencies_cm-1": [43, 45, 72, 73, 85, 115, 131, 134, 150, 162, 225, 606, 606, 606, 652, 669, 685, 771, 778, 813, 813, 919, 986, 986, 1117, 1203, 1229, 1232, 1494, 1525, 1532, 1694, 1694, 3252, 3269, 3353, 3432, 3441, 3443], "permittivity_that_each_adds": null, "other_optical_frequencies_cm-1": [44, 49, 57, 64, 70, 74, 75, 78, 83, 83, 147, 150, 157, 158, 162, 169, 173, 178, 180, 195, 195, 227, 570, 586, 600, 602, 602, 604, 627, 655, 661, 703, 773, 779, 817, 844, 844, 873, 940, 993, 994, 1116, 1171, 1172, 1220, 1221, 1230, 1234, 1243, 1473, 1492, 1509, 1513, 1518, 1740, 1740, 3225, 3228, 3352, 3353, 3354, 3432, 3432, 3433, 3441, 3443], "highest_polar_longitudinal_frequency_cm-1": 3444}, "ground_state": {"method": "r²SCAN+rVV10", "program": "dft", "energy_above_hull_meV_per_atom": 0, "magnetic_order": "none"}, "notes_on_the_results": {"notes": ["The static permittivity is too unsure to count as a result. It rests on a polar vibration so soft, at 45 cm⁻¹, that a small error in the forces would change it by more than a fifth. As calculated, the static permittivity would be 14.7 along a, 6.66 along b and 13.4 along c, with a mean of 11.6. The lowest vibration that adds 0.1 or more is at 43 cm⁻¹ (kinetic energy 70% N and 24% Cs). The polar vibrations' mean frequency, weighted by what each adds and taken over inverse squares, is only roughly 51 cm⁻¹.", "The lowest optical vibration's kinetic energy is 70% N and 24% Cs, and the highest one's 94% H.", "The structure's symmetry forbids piezoelectricity."]}, "run_times": {"this_property": ["r²SCAN+rVV10 finite-difference Γ-point phonons with their ground state (36 atoms, 36 k-points): 2.3 min on 16 vCPUs (AMD EPYC).", "r²SCAN DFPT permittivity and Born charges with their ground state (36 atoms, 36 k-points, further k-points of its own for the field's response): 15 s on 16 vCPUs (AMD EPYC).", "Together these used 41 vCPU-minutes."]}}